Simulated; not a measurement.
{"formula": "Ga2O3", "space_group": "R-3c", "property": "a dopant's or impurity's charge states, levels and formation energy", "of": {"defect": "Ir on Ga's site"}, "series": ["Guests on Ga's site in Ga2O3 (R-3c)", "Ir on Ga's site in different crystals"], "results": {"r²SCAN": {"method": {"name": "r²SCAN supercell at one k-point, searched from several starting structures in PBEsol, corrected for its size, and set against HSE06's band edges, with the energies of the states that are stable or nearly so from a larger supercell of 190 atoms", "program": "VASP 6.6.1 for the supercells and the alignment of the band edges, and our DFT code for the host's permittivities, gap in HSE06 and competing phases, with our own scripts for the search, the relaxations and the size correction", "known_error": "As it's run here, against 33 measured levels of 4d and 5d metals on a site (21 in Si or Ge), this method was 0.18 eV off on average, or 14% of the gap (35% at worst), and mostly too high, where guessing mid-gap is 26% off. Any that it didn't find in the gap (5) count as at its edge. That passed our mark. The tests of the method as it's run here weren't blind: the calculation, and our rules for which values count, were refined after results on those cases had been seen, though nothing was fitted to them. Formation energies were checked only for 8 interstitial 3d metals in Si, and were 0.43 eV (16%) from measured ones on average, and mostly too low.", "formation_energies": "They are VASP's, all lowered by 0.18 eV, which is our DFT code's difference from it on single points at a charge of +1, each with its own elements. That is because VASP's PAW files here are lighter. At a charge of +3 the shifted energy still lies about 0.19 eV above our DFT code's."}, "values": {"host_band_gap_in_HSE06_eV": 4.64, "stable_charges": [3, 2, 1, 0], "transition_levels": [{"charges": "+3/+2", "above_valence_band_eV": 1.06, "below_conduction_band_eV": 3.58}, {"charges": "+2/+1", "above_valence_band_eV": 1.62, "below_conduction_band_eV": 3.02}, {"charges": "+1/0", "above_valence_band_eV": 2.52, "below_conduction_band_eV": 2.11}], "formation_energy_with_fermi_level_at_valence_band_top_eV": {"+4": -4.08, "+3": -4.15, "+2": -3.09, "+1": -1.47, "0": 1.06}, "formation_energy_with_fermi_level_in_mid_gap_eV": 0.85, "growth_for_these_energies": {"favours_the_defect": "most", "chemical_potentials_from_elements_at_0_K_eV": {"Ir": 0.0, "Ga": -3.04}, "in_equilibrium_with": ["elemental Ir", "solid IrO₂ from the Materials Project"]}, "unpaired_electrons": {"+3": 3, "+2": 2, "+1": 1, "0": 0}, "capture_of_a_carrier": {"charge_before": 0, "captures": "hole", "zero_phonon_line_eV": 2.52, "relaxation_energy_eV": 0.81, "mean_phonon_energy_meV": 73, "huang_rhys_factor": 11.0, "classical_barrier_to_nonradiative_capture_eV": 0.92, "emission_peak_if_radiative_eV": 1.72, "emission_width_at_300_K_eV": 0.61}}, "bader_charges": {"method": "Bader's partition of r²SCAN's density in our DFT code, on VASP's structures and spins, in units of e. They are usually much smaller than formal charges.", "by_the_cell's_charge": {"+3": {"guest": 2.26, "atom_that_it_replaces": 2.01, "nearest_neighbours": [{"element": "O", "count": 6, "mean_charge": -1.1, "in_the_perfect_crystal": -1.34}]}, "+2": {"guest": 2.06, "atom_that_it_replaces": 2.01, "nearest_neighbours": [{"element": "O", "count": 6, "mean_charge": -1.16, "in_the_perfect_crystal": -1.34}]}, "+1": {"guest": 1.79, "atom_that_it_replaces": 2.01, "nearest_neighbours": [{"element": "O", "count": 6, "mean_charge": -1.21, "in_the_perfect_crystal": -1.34}]}, "0": {"guest": 1.41, "atom_that_it_replaces": 2.01, "nearest_neighbours": [{"element": "O", "count": 6, "mean_charge": -1.25, "in_the_perfect_crystal": -1.34}]}}}, "second_code": {"method": "Our DFT code repeated the stable states in r²SCAN as single points on VASP's structures and spins, with its own PAW files and its own energies of the elements. It then searched each for a lower electronic state, with the spin free and the atoms held. The structures, the band edges, any change in a larger supercell and any hydrogen-like estimate are taken from the first calculation, so those aren't checked.", "levels_above_valence_band": {"(+3/+2)": {"VASP_eV": 1.06, "dft_eV": 1.17, "difference_as_percent_of_the_gap": 2.2}, "(+2/+1)": {"VASP_eV": 1.62, "dft_eV": 1.71, "difference_as_percent_of_the_gap": 1.8}, "(+1/0)": {"VASP_eV": 2.52, "dft_eV": 2.6, "difference_as_percent_of_the_gap": 1.7}}, "formation_energy_from_the_elements_in_mid_gap": {"VASP_eV": 4.07, "dft_eV": 3.89, "difference_as_percent": -4.4}, "search_by_charge": {"+3": "It found no state more than 0.05 eV lower.", "+2": "It found no state more than 0.05 eV lower.", "+1": "It found no state more than 0.05 eV lower.", "0": "It found no state more than 0.05 eV lower."}}, "g0w0": {"method": "Our DFT code ran G₀W₀ from r²SCAN, without spin–orbit coupling, on the host's own cell, with a k-mesh of 3×3×3, and on the defect's closed shells, with the supercell's 80 sites and one k-point. A closed shell's quasiparticle gives the level with the atoms held, and our own code corrects that for the cell's size, taking its charge as a point. VASP's energy of the relaxation that follows is added where an electron leaves, and subtracted where one arrives. A level that takes several electrons at once is the mean of its steps. These levels weren't converged in the cell's size or checked against measurements, and a d or f level can depend strongly on the functional from which G₀W₀ starts.", "host's_gap_eV": 5.33, "levels": {"(+1/0)": {"r²SCAN's_level_as_percent_of_HSE06's_gap": 54, "G₀W₀'s_level_above_its_valence_band_eV": 2.69, "as_percent_of_its_gap": 51, "steps": [{"from_charge": 0, "to_charge": 1, "G₀W₀'s_level_with_the_atoms_held_eV": 1.91, "r²SCAN's_relaxation_energy_eV": 0.81, "change_in_a_larger_supercell_eV": -0.03}]}}}}, "HSE06": {"method": {"name": "HSE06 supercell at one k-point, with the atoms relaxed from where r²SCAN left them after a search in PBEsol, and corrected for its size, with r²SCAN's changes of energy in a larger supercell of 190 atoms", "program": "Our DFT code, after the semilocal runs in VASP 6.6.1, with our own scripts for the search, the relaxations and the size correction", "known_error": "As it's run here, against 33 measured levels of 4d and 5d metals on a site (21 in Si or Ge), this method was 0.12 eV off on average, or 10% of the gap (32% at worst), and mostly too high, where guessing mid-gap is 26% off. Any that it didn't find in the gap (6) count as at its edge. That passed our mark. The tests of the method as it's run here weren't blind: the calculation, and our rules for which values count, were refined after results on those cases had been seen, though nothing was fitted to them."}, "values": {"host_band_gap_eV": 4.64, "stable_charges": [3, 2, 1, 0], "transition_levels": [{"charges": "+3/+2", "above_valence_band_eV": 0.8, "below_conduction_band_eV": 3.84}, {"charges": "+2/+1", "above_valence_band_eV": 1.43, "below_conduction_band_eV": 3.21}, {"charges": "+1/0", "above_valence_band_eV": 2.4, "below_conduction_band_eV": 2.24}], "capture_of_a_carrier": {"charge_before": 0, "captures": "hole", "zero_phonon_line_eV": 2.4, "relaxation_energy_eV": 0.81, "mean_phonon_energy_meV": 74, "huang_rhys_factor": 10.9, "classical_barrier_to_nonradiative_capture_eV": 0.78, "emission_peak_if_radiative_eV": 1.59, "emission_width_at_300_K_eV": 0.61}}}, "DD-RSH-CAM": {"method": {"name": "DD-RSH-CAM supercell at one k-point, with the atoms relaxed from where r²SCAN left them after a search in PBEsol, and corrected for its size, with r²SCAN's changes of energy in a larger supercell of 190 atoms", "program": "Our DFT code, after the semilocal runs in VASP 6.6.1, with our own scripts for the search, the relaxations and the size correction", "known_error": "As it's run here, against 31 measured levels of 4d and 5d metals on a site (21 in Si or Ge), this method was 0.17 eV off on average, or 13% of the gap (32% at worst), and mostly too high, where guessing mid-gap is 25% off. Any that it didn't find in the gap (6) count as at its edge. That passed our mark. It gave no value for 2 more. The tests of the method as it's run here weren't blind: the calculation, and our rules for which values count, were refined after results on those cases had been seen, though nothing was fitted to them."}, "values": {"host_band_gap_eV": 5.89, "stable_charges": [4, 3, 2, 1, 0], "transition_levels": [{"charges": "+4/+3", "above_valence_band_eV": 0.24, "below_conduction_band_eV": 5.65}, {"charges": "+3/+2", "above_valence_band_eV": 1.39, "below_conduction_band_eV": 4.5}, {"charges": "+2/+1", "above_valence_band_eV": 2.1, "below_conduction_band_eV": 3.79}, {"charges": "+1/0", "above_valence_band_eV": 3.1, "below_conduction_band_eV": 2.79}], "capture_of_a_carrier": {"charge_before": 0, "captures": "hole", "zero_phonon_line_eV": 3.1, "relaxation_energy_eV": 0.87, "mean_phonon_energy_meV": 76, "huang_rhys_factor": 11.4, "classical_barrier_to_nonradiative_capture_eV": 1.43, "emission_peak_if_radiative_eV": 2.23, "emission_width_at_300_K_eV": 0.64}}}}, "agreement": "The functionals r²SCAN, HSE06 and DD-RSH-CAM agree that this defect can turn positive (a donor level), but not on its charges: in r²SCAN and HSE06 it is stable at a charge of +3, +2, +1 and 0; in DD-RSH-CAM at +4, +3, +2, +1 and 0. A level counts here however deep it is, and needn't dope the crystal. Of the levels that can be compared, (+3/+2) differs most: r²SCAN, HSE06 and DD-RSH-CAM put it 23%, 17% and 24% of the way up their gaps, and differ by 7% of the gap. These results aren't independent: the hybrids start from r²SCAN's structures and spins, or from each other's, and try no other charge, and r²SCAN takes HSE06's band edges.", "formation_energy_from_the_elements_in_mid_gap": {"about": "The guest comes from its element at 0 K, and any atom that it replaces returns to its own, so no compound limits their chemical potentials. The Fermi level is in the middle of HSE06's gap, and each method has its own lowest charge there. The elements have r²SCAN's structures and magnetic orders in each method, but for weak moments and moves worth under 0.05 eV, and any change that r²SCAN found in a larger supercell is added in each. Unless it's noted otherwise, the r²SCAN and rev-vdW-DF2 values are VASP's, shifted by our DFT code's difference from it on single points in r²SCAN. The HSE06 value comes from the same code and supercells as its levels, with no dispersion forces. The rev-vdW-DF2 value comes from single points in VASP on r²SCAN's structures and spins, at each charge within 0.5 eV of the lowest in r²SCAN. HSE06's and rev-vdW-DF2's formation energies haven't been checked against measurements. HSE06's value rests on elemental Ir, and a hybrid is poorly suited to a metal with partly filled d bands.", "r²SCAN": {"program": "VASP, shifted towards our DFT code", "charge": 1, "energy_eV": 3.89}, "HSE06": {"program": "our DFT code", "charge": 1, "energy_eV": 3.67, "by_charge_with_fermi_level_at_valence_band_top_eV": {"+3": -0.88, "+2": -0.08, "+1": 1.35, "0": 3.74}}, "rev-vdW-DF2": {"program": "VASP, shifted towards our DFT code", "charge": 1, "energy_eV": 3.85}, "agreement": {"on_the_sign": "they agree", "spread_eV": 0.22, "spread_as_percent_of_the_mean_size": 6}}, "explaining_quantities": {"about": "These are for the first supercell, and the charges that came out stable, except those whose energy is only an estimate. Each functional relaxes from the last one's structure, and stops once it's predicted to gain under 8 meV more (16 in r²SCAN, after its first step), so distances may be a few hundredths of an Å off its own minimum, or still the last one's. One k-point can split bonds that should be equal, by as much as 6% for a soft centre in a narrow gap, and so a splitting of that size doesn't show a real distortion. A guest's move off its site may be false too. Orbitals are Kohn–Sham ones at the supercell's one k-point, which misses the band edges, and count from that functional's own valence-band top with no correction for the cell's charge, so they aren't transition levels. The nearest atoms needn't all be bonded.", "host_band_edges_on_r²SCAN's_structure_with_the_mean_potentials_aligned": {"r²SCAN": {"valence_band_top_eV": 0.0, "conduction_band_bottom_eV": 3.54}, "HSE06": {"valence_band_top_eV": -0.8, "conduction_band_bottom_eV": 3.83}}, "host_static_permittivity_in_r²SCAN_principal_values": [12.3, 12.3, 18.1], "r²SCAN": {"moments_and_shares": "within VASP's atomic spheres", "nearest_atoms_of_the_replaced_atom_Å": {"O": [1.93, 1.93, 1.93, 2.07, 2.07, 2.07]}, "by_charge": {"+3": {"nearest_atoms_Å": {"O": [1.9, 1.91, 1.91, 1.98, 1.98, 1.98]}, "guest_off_its_site_Å": 0.15, "largest_move_of_a_host_atom_Å": 0.22, "the_cell's_moment_μB": 3, "moment_on_the_guest_μB": 1.48, "highest_filled_orbital": {"eV": -0.09, "percent_on_the_guest": 27}, "lowest_empty_orbital": {"eV": 0.96, "percent_on_the_guest": 52}}, "+2": {"nearest_atoms_Å": {"O": [1.94, 1.95, 1.98, 1.99, 2.01, 2.01]}, "guest_off_its_site_Å": 0.13, "largest_move_of_a_host_atom_Å": 0.17, "the_cell's_moment_μB": 2, "moment_on_the_guest_μB": 1.16, "highest_filled_orbital": {"eV": 0.87, "percent_on_the_guest": 53}, "lowest_empty_orbital": {"eV": 1.22, "percent_on_the_guest": 59}}, "+1": {"nearest_atoms_Å": {"O": [2.0, 2.01, 2.02, 2.02, 2.03, 2.03]}, "guest_off_its_site_Å": 0.12, "largest_move_of_a_host_atom_Å": 0.13, "the_cell's_moment_μB": 1, "moment_on_the_guest_μB": 0.7, "highest_filled_orbital": {"eV": 1.2, "percent_on_the_guest": 63}, "lowest_empty_orbital": {"eV": 1.8, "percent_on_the_guest": 70}}, "0": {"nearest_atoms_Å": {"O": [2.05, 2.06, 2.06, 2.07, 2.07, 2.07]}, "guest_off_its_site_Å": 0.14, "largest_move_of_a_host_atom_Å": 0.08, "the_cell's_moment_μB": 0, "highest_filled_orbital": {"eV": 1.96, "percent_on_the_guest": 74}, "lowest_empty_orbital": {"eV": 4.73, "percent_on_the_guest": 3}}}}, "HSE06": {"moments_and_shares": "Hirshfeld's and Voronoi's, in our DFT code", "nearest_atoms_of_the_replaced_atom_Å": {"O": [1.93, 1.93, 1.93, 2.07, 2.07, 2.07]}, "by_charge": {"+3": {"nearest_atoms_Å": {"O": [1.87, 1.87, 1.87, 1.95, 1.96, 1.96]}, "guest_off_its_site_Å": 0.15, "largest_move_of_a_host_atom_Å": 0.23, "the_cell's_moment_μB": 3, "moment_on_the_guest_μB": 1.54, "highest_filled_orbital": {"eV": -0.12, "percent_on_the_guest": 17}, "lowest_empty_orbital": {"eV": 2.1, "percent_on_the_guest": 46}}, "+2": {"nearest_atoms_Å": {"O": [1.86, 1.94, 1.95, 1.97, 1.98, 2.01]}, "guest_off_its_site_Å": 0.15, "largest_move_of_a_host_atom_Å": 0.21, "the_cell's_moment_μB": 2, "moment_on_the_guest_μB": 1.2, "highest_filled_orbital": {"eV": 0.7, "percent_on_the_guest": 42}, "lowest_empty_orbital": {"eV": 2.51, "percent_on_the_guest": 53}}, "+1": {"nearest_atoms_Å": {"O": [1.97, 1.99, 1.99, 2.0, 2.0, 2.01]}, "guest_off_its_site_Å": 0.13, "largest_move_of_a_host_atom_Å": 0.14, "the_cell's_moment_μB": 1, "moment_on_the_guest_μB": 0.71, "highest_filled_orbital": {"eV": 1.19, "percent_on_the_guest": 51}, "lowest_empty_orbital": {"eV": 3.19, "percent_on_the_guest": 63}}, "0": {"nearest_atoms_Å": {"O": [2.03, 2.03, 2.04, 2.05, 2.05, 2.05]}, "guest_off_its_site_Å": 0.14, "largest_move_of_a_host_atom_Å": 0.06, "the_cell's_moment_μB": 0, "highest_filled_orbital": {"eV": 1.99, "percent_on_the_guest": 63}, "lowest_empty_orbital": {"eV": 5.85, "percent_on_the_guest": 1}}}}, "DD-RSH-CAM": {"moments_and_shares": "Hirshfeld's and Voronoi's, in our DFT code", "nearest_atoms_of_the_replaced_atom_Å": {"O": [1.93, 1.93, 1.93, 2.07, 2.07, 2.07]}, "by_charge": {"+4": {"nearest_atoms_Å": {"O": [1.82, 1.83, 1.92, 1.92, 1.93, 1.95]}, "guest_off_its_site_Å": 0.21, "largest_move_of_a_host_atom_Å": 0.31, "the_cell's_moment_μB": 2, "moment_on_the_guest_μB": 1.37, "highest_filled_orbital": {"eV": -0.23, "percent_on_the_guest": 1}, "lowest_empty_orbital": {"eV": 3.09, "percent_on_the_guest": 46}}, "+3": {"nearest_atoms_Å": {"O": [1.85, 1.85, 1.85, 1.96, 1.96, 1.96]}, "guest_off_its_site_Å": 0.14, "largest_move_of_a_host_atom_Å": 0.24, "the_cell's_moment_μB": 3, "moment_on_the_guest_μB": 1.63, "highest_filled_orbital": {"eV": -0.2, "percent_on_the_guest": 0}, "lowest_empty_orbital": {"eV": 3.49, "percent_on_the_guest": 48}}, "+2": {"nearest_atoms_Å": {"O": [1.85, 1.93, 1.94, 1.96, 1.98, 2.0]}, "guest_off_its_site_Å": 0.15, "largest_move_of_a_host_atom_Å": 0.21, "the_cell's_moment_μB": 2, "moment_on_the_guest_μB": 1.27, "highest_filled_orbital": {"eV": 0.65, "percent_on_the_guest": 40}, "lowest_empty_orbital": {"eV": 4.0, "percent_on_the_guest": 56}}, "+1": {"nearest_atoms_Å": {"O": [1.97, 1.98, 1.99, 1.99, 2.0, 2.0]}, "guest_off_its_site_Å": 0.13, "largest_move_of_a_host_atom_Å": 0.14, "the_cell's_moment_μB": 1, "moment_on_the_guest_μB": 0.76, "highest_filled_orbital": {"eV": 1.11, "percent_on_the_guest": 49}, "lowest_empty_orbital": {"eV": 4.71, "percent_on_the_guest": 65}}, "0": {"nearest_atoms_Å": {"O": [2.03, 2.03, 2.03, 2.05, 2.05, 2.06]}, "guest_off_its_site_Å": 0.13, "largest_move_of_a_host_atom_Å": 0.07, "the_cell's_moment_μB": 0, "highest_filled_orbital": {"eV": 1.89, "percent_on_the_guest": 62}, "lowest_empty_orbital": {"eV": 7.18, "percent_on_the_guest": 1}}}}}, "structure": {"host": {"relaxed_in": "r²SCAN", "relaxed_by": "our DFT code", "cell": {"a": 4.986, "c": 13.444}, "sites": [["Ga", "12c", 0, 0, 0.1446], ["O", "18e", 0.3036, 0, 0.25]], "starting_structure": "a measured one from the Crystallography Open Database"}, "defect_in_r²SCAN": {"supercell_vectors_Å": [[-4.986, -8.635, 0.0], [-9.971, 0.0, 0.0], [-4.986, -2.878, -8.962]], "the_16_nearest_atoms_from_the_guest_by_charge_Å": {"+3": [["O", 0.76, -1.46, -0.94], ["O", -1.65, 0.07, -0.95], ["O", 0.88, 1.4, -0.95], ["O", 1.52, 0.04, 1.27], ["O", -0.73, -1.34, 1.27], ["O", -0.8, 1.29, 1.27], ["Ga", -0.01, 0.0, 2.91], ["Ga", 2.61, 1.49, 0.46], ["Ga", -0.02, -3.01, 0.47], ["Ga", -2.6, 1.52, 0.47], ["O", 3.23, 0.16, -0.96], ["O", -1.48, -2.88, -0.96], ["O", -1.76, 2.72, -0.96], ["Ga", 2.55, -1.42, -1.84], ["Ga", -0.05, 2.92, -1.84], ["Ga", -2.51, -1.5, -1.84]], "+2": [["O", 0.76, -1.51, -0.95], ["O", -1.69, 0.09, -0.96], ["O", 0.93, 1.46, -0.95], ["O", 1.52, 0.05, 1.28], ["O", -0.75, -1.34, 1.3], ["O", -0.78, 1.32, 1.3], ["Ga", -0.01, 0.01, 2.88], ["Ga", -0.01, -2.96, 0.46], ["Ga", -2.57, 1.51, 0.47], ["Ga", 2.59, 1.5, 0.45], ["O", -1.49, -2.87, -0.96], ["O", 3.24, 0.16, -0.95], ["O", -1.75, 2.74, -0.95], ["Ga", 2.53, -1.41, -1.82], ["Ga", -2.51, -1.48, -1.82], ["Ga", -0.04, 2.92, -1.81]], "+1": [["O", -1.75, 0.11, -0.96], ["O", 0.79, -1.58, -0.96], ["O", 1.54, 0.03, 1.31], ["O", 0.99, 1.48, -0.96], ["O", -0.75, -1.35, 1.32], ["O", -0.79, 1.33, 1.32], ["Ga", 0.0, 0.01, 2.84], ["Ga", 0.01, -2.94, 0.46], ["Ga", -2.54, 1.48, 0.47], ["Ga", 2.55, 1.48, 0.46], ["O", -1.5, -2.88, -0.95], ["O", -1.74, 2.74, -0.94], ["O", 3.25, 0.15, -0.94], ["Ga", -2.5, -1.47, -1.79], ["Ga", 2.53, -1.43, -1.79], ["Ga", -0.01, 2.91, -1.79]], "0": [["O", 1.57, 0.02, 1.32], ["O", -0.81, 1.35, 1.32], ["O", -0.77, -1.38, 1.32], ["O", 1.02, 1.5, -0.99], ["O", 0.78, -1.64, -0.99], ["O", -1.82, 0.14, -0.99], ["Ga", 0.0, 0.0, 2.75], ["Ga", 2.52, 1.46, 0.43], ["Ga", -2.53, 1.45, 0.43], ["Ga", 0.01, -2.92, 0.44], ["O", 3.25, 0.13, -0.97], ["Ga", 2.5, -1.44, -1.79], ["O", -1.74, 2.75, -0.97], ["Ga", -0.01, 2.89, -1.79], ["O", -1.51, -2.88, -0.97], ["Ga", -2.5, -1.45, -1.79]]}}}, "notes": {"on all the methods": ["Charges from +4 to −2 were calculated, in a supercell of 80 atoms whose images lie 10.0 Å apart. There, at one mean-value k-point, away from Γ, VASP relaxed 57 defect structures with PBEsol, and then, with r²SCAN, the best at each charge that the defect held. A relaxation stops, often at its first step in the second functional, once it is predicted to gain under 4 meV more in the first or 8 meV in the second (16 after its first step), and that gain is counted. One that runs out of steps may have up to 50 meV left. The size correction (after Kumagai and Oba) uses a static permittivity of 12.3 to 18.1 by axis. Of the structures in PBEsol, 20 began from random distortions, at charges of +4, +3, +2, +1 and 0. Where PBEsol left other forms near the best there, the lowest few were relaxed in r²SCAN too. That stage found no clearly lower state that is counted.", "An electron that might trap itself beside it wasn't sought.", "Only the nearest neighbours are listed, so longer bonds may be left out.", "Every value leaves out spin–orbit coupling, which in r²SCAN hardly changes the host's gap. It is strong in the 5d shell of Ir, so any level or spin that involves that shell is less sure.", "The host was relaxed with its symmetry kept. On a coarser k-mesh that both codes took, VASP's gap with the supercell's PAW files differs from our DFT code's in HSE06 by −0.019 eV (−0.4%), and in DD-RSH-CAM by −0.041 eV (−0.7%). The conduction-band bottom is set by our DFT code's gap, so depths below it from VASP's cells would change by as much against VASP's own.", "DD-RSH-CAM's share of exact exchange comes from the electronic permittivity in r²SCAN, and wasn't made self-consistent. Fitted to the screening in the random-phase approximation on r²SCAN's bands, its inverse range is 1.53 Å⁻¹.", "The search can still miss a lower structure. In 91 settled defects of a random sample, twelve further random starting structures at each charge that they held lowered the least energy at some Fermi level by over 0.1 eV in 11, in r²SCAN's first supercell. The median of those falls was 0.4 eV (17% of the gap), and the largest 1.9 eV. Counting unstable charges too, 27 of 424 states fell by over 0.1 eV. This record's values include no such further random structures.", "To scale any error here, 0.1 eV is 2.2% of this crystal's gap in HSE06. The tests and other runs of ours that the methods' notes cite mostly used earlier builds of the programs."], "on r²SCAN": ["Aligned by the mean electrostatic potential, HSE06's valence-band top lies 0.80 eV below r²SCAN's, and its conduction-band bottom 0.29 eV above r²SCAN's, whose gap is 3.54 eV with the supercell's settings. Unless it is said below, a deep level stays put while those edges move, so its depth changes by that edge's shift.", "With r²SCAN, VASP also relaxed the states that are stable or nearly so in a larger supercell, of 190 atoms whose images lie 13.3 Å apart, and corrected them likewise. That changed their energies by +0.02 eV at +3, +0.02 eV at +2, +0.02 eV at +1 and −0.01 eV at 0. One more state was run in that cell, but at a charge of +4, a carrier that was held in the first cell didn't stay localised there by our test, which can be too strict, so its energy is less sure. The results include those changes, while the structures and the relaxation that follows a capture are the first cell's. Any other charge takes the change of the nearest one that was repeated. Counting from the valence-band top, the first cell alone gave (+3/+2) at 1.06 eV; (+2/+1) at 1.62 eV; (+1/0) at 2.55 eV.", "At a charge of 0, it has 6 O at 2.06 Å, where Ga had 6 O at 1.93 to 2.07 Å. At a charge of +1, with one unpaired electron and 73% of the atoms' spin on one Ir, it has 6 O at 2.00 to 2.03 Å, where Ga had 6 O at 1.93 to 2.07 Å. At a charge of +2, with two unpaired electrons and 61% of the atoms' spin on one Ir, it has 6 O at 1.94 to 2.01 Å, where Ga had 6 O at 1.93 to 2.07 Å. At a charge of +3, with three unpaired electrons and 53% of the atoms' spin on one Ir, it has 6 O at 1.90 to 1.98 Å, where Ga had 6 O at 1.93 to 2.07 Å.", "At a charge of 0 the defect can capture a hole from the valence-band top, which frees 2.52 eV. The atoms then move, by 1.2 amu^½ Å in mass-weighted distance, and give 0.81 eV to phonons, so the emission peaks at 1.72 eV. Of that relaxation, 0.37 eV is the correction for the cell's size, mostly for the ions' polarisation beyond it. The motion and its forces are only those within the cell. By the forces that set off that motion, the phonons' mean energy is 73 meV, and so the Huang–Rhys factor is 11. That makes the band 0.57 eV wide at half its height in the cold, and 0.61 eV at 300 K. The two states' parabolas cross 0.92 eV up, which is the classical barrier to capture without light. Any error in HSE06's gap passes into these energies. Stiff modes rule the phonons' mean energy, so the Huang–Rhys factor is a lower bound. This isn't the light of a transition within Ir's own d or f shells, which wasn't calculated. The hole is taken from its band's edge, though by this method it first traps itself in this crystal, by 0.56 eV, which would lower the zero-phonon line by as much. In our tests of an earlier version of this method in GaN, emission peaks were 0.15 to 0.9 eV too low, or 4 to 26% of its gap.", "Where Ir has a partly filled d or f shell, its levels are less sure, since r²SCAN misplaces such a shell.", "O₂ is taken as no richer than at 1000 K and 1 bar, and all else is at 0 K. With the Fermi level less than 1.54 eV above the valence-band top its energy is below zero, so it would form until it had pushed the Fermi level back.", "The size correction reaches 2.4 eV in the first supercell, so the energy at a charge of +4 is less sure. HSE06 often makes so wide a gap too narrow, by a few tenths of an eV or, in the widest, by over 2 eV, so levels may lie further from one edge or both than is given, and one just inside the true gap may be missed. The edges' error also passes into the formation energies of charged states, and of those with a shallow or localised carrier.", "The chemical potentials rest on energies at 0 K in r²SCAN, by our DFT code, of the elements, the host and any competing phases, each relaxed within its symmetry and searched for lower magnetic states in small cells. Those phases were picked from lists of known and predicted crystals by earlier calculations and learned potentials' estimates, so one may have been missed. Unmeasured cells that seem to be only the host with a little of the guest weren't counted."], "on HSE06": ["Our DFT code then relaxed the perfect cell and five of the defect's structures in HSE06, on the same lattice. The perfect cell's atoms hardly moved. The valence-band top and the gap of 4.64 eV are HSE06's by our DFT code for the crystal's own cell, whose atoms were relaxed likewise, but on a k-mesh and with its symmetry kept. That hardly changed the gap.", "At each structure's end our DFT code searched for a lower electronic state, with the net spin free. The atoms were held in that search, so it can miss a state that is lower only once they have moved. For the states that count it found none more than 0.03 eV lower.", "With r²SCAN, VASP also relaxed the states that are stable or nearly so in a larger supercell, of 190 atoms whose images lie 13.3 Å apart, and corrected them likewise. That changed their energies by +0.02 eV at +3, +0.02 eV at +2, +0.02 eV at +1 and −0.01 eV at 0. One more state was run in that cell, but at a charge of +4, a carrier that was held in the first cell didn't stay localised there by our test, which can be too strict, so its energy is less sure. HSE06 wasn't run in that cell, and its energies at those charges are given the same changes. Any other charge takes the change of the nearest one that was repeated.", "As the Fermi level rises through the gap, the defect's charge goes from +3 to +2, then +1, then 0. (+3/+2) lies 0.80 eV above the valence-band top and 3.84 eV below the conduction-band bottom. (+2/+1) lies 1.43 eV above the valence-band top and 3.21 eV below the conduction-band bottom. (+1/0) lies 2.40 eV above the valence-band top and 2.24 eV below the conduction-band bottom. No negative state was found to be stable in the gap.", "Counting from the valence-band top, the study from r²SCAN's energies, in the same gap, has (+3/+2) at 1.06 eV; (+2/+1) at 1.62 eV; (+1/0) at 2.52 eV.", "At a charge of 0, it has 6 O at 2.04 Å, where Ga had 6 O at 1.93 to 2.07 Å. At a charge of +1, with one unpaired electron and 71% of the atoms' spin on one Ir, it has 6 O at 1.97 to 2.01 Å, where Ga had 6 O at 1.93 to 2.07 Å. At a charge of +2, with two unpaired electrons and 60% of the atoms' spin on one Ir, it has 6 O at 1.86 to 2.01 Å, where Ga had 6 O at 1.93 to 2.07 Å. At a charge of +3, with three unpaired electrons and 51% of the atoms' spin on one Ir, it has 6 O at 1.87 to 1.96 Å, where Ga had 6 O at 1.93 to 2.07 Å.", "The defect's own relaxation in HSE06 gained 0.19 eV at +4, 0.10 eV at +3, 0.13 eV at +2, 0.05 eV at +1 and 0.04 eV at 0.", "At a charge of 0 the defect can capture a hole from the valence-band top, which frees 2.40 eV. The atoms then move, by 1.2 amu^½ Å in mass-weighted distance, and give 0.81 eV to phonons, so the emission peaks at 1.59 eV. Of that relaxation, 0.38 eV is the correction for the cell's size, mostly for the ions' polarisation beyond it. The motion and its forces are only those within the cell. By the forces that set off that motion, the phonons' mean energy is 74 meV, and so the Huang–Rhys factor is 11. That makes the band 0.58 eV wide at half its height in the cold, and 0.61 eV at 300 K. The two states' parabolas cross 0.78 eV up, which is the classical barrier to capture without light. Any error in HSE06's gap passes into these energies. Stiff modes rule the phonons' mean energy, so the Huang–Rhys factor is a lower bound. This isn't the light of a transition within Ir's own d or f shells, which wasn't calculated. This hybrid's light, as it's calculated here, wasn't checked against measurement.", "Where Ir has a partly filled d or f shell, its levels are less sure, since its starting structures and spins come from semilocal functionals, and a hybrid too can misplace such a shell.", "HSE06 often makes so wide a gap too narrow, by a few tenths of an eV or, in the widest, by over 2 eV, so levels may lie further from one edge or both than is given, and one just inside the true gap may be missed."], "on DD-RSH-CAM": ["Our DFT code then relaxed the perfect cell and five of the defect's structures in DD-RSH-CAM, on the same lattice. The perfect cell's atoms moved by up to 0.01 Å, which gained 0.00 eV, and the defect's structures were given the same moves beforehand. The valence-band top and the gap of 5.89 eV are DD-RSH-CAM's by our DFT code for the crystal's own cell, whose atoms were relaxed likewise, but on a k-mesh and with its symmetry kept. That hardly changed the gap. DD-RSH-CAM's share of exact exchange falls from 100% at short range to 25% at long range, which is the inverse of the crystal's electronic permittivity, and is half way between at 0.3 Å.", "At each structure's end our DFT code searched for a lower electronic state, with the net spin free. The atoms were held in that search, so it can miss a state that is lower only once they have moved. For the states that count it found none more than 0.03 eV lower.", "With r²SCAN, VASP also relaxed the states that are stable or nearly so in a larger supercell, of 190 atoms whose images lie 13.3 Å apart, and corrected them likewise. That changed their energies by +0.02 eV at +3, +0.02 eV at +2, +0.02 eV at +1 and −0.01 eV at 0. One more state was run in that cell, but at a charge of +4, a carrier that was held in the first cell didn't stay localised there by our test, which can be too strict, so its energy is less sure. DD-RSH-CAM wasn't run in that cell, and its energies at those charges are given the same changes. Any other charge takes the change of the nearest one that was repeated.", "As the Fermi level rises through the gap, the defect's charge goes from +4 to +3, then +2, then +1, then 0. (+4/+3) lies 0.24 eV above the valence-band top and 5.65 eV below the conduction-band bottom. (+3/+2) lies 1.39 eV above the valence-band top and 4.50 eV below the conduction-band bottom. (+2/+1) lies 2.10 eV above the valence-band top and 3.79 eV below the conduction-band bottom. (+1/0) lies 3.10 eV above the valence-band top and 2.79 eV below the conduction-band bottom. No negative state was found to be stable in the gap.", "Counting from the valence-band top, the study from r²SCAN's energies, in HSE06's gap of 4.6 eV, has (+3/+2) at 1.06 eV; (+2/+1) at 1.62 eV; (+1/0) at 2.52 eV. That puts (+3/+2) 3.58 eV, (+2/+1) 3.02 eV and (+1/0) 2.11 eV below HSE06's conduction-band bottom.", "At a charge of 0, it has 6 O at 2.03 to 2.06 Å, where Ga had 6 O at 1.93 to 2.07 Å. At a charge of +1, with one unpaired electron and 76% of the atoms' spin on one Ir, it has 6 O at 1.97 to 2.00 Å, where Ga had 6 O at 1.93 to 2.07 Å. At a charge of +2, with two unpaired electrons and 64% of the atoms' spin on one Ir, it has 6 O at 1.85 to 2.00 Å, where Ga had 6 O at 1.93 to 2.07 Å. At a charge of +3, with three unpaired electrons and 54% of the atoms' spin on one Ir, it has 6 O at 1.85 to 1.96 Å, where Ga had 6 O at 1.93 to 2.07 Å. At a charge of +4, with two unpaired electrons and 58% of the atoms' spin on one Ir and one O, it has 6 O at 1.82 to 1.95 Å, where Ga had 6 O at 1.93 to 2.07 Å.", "The defect's own relaxation in DD-RSH-CAM gained 0.44 eV at +4, 0.20 eV at +3, 0.21 eV at +2, 0.08 eV at +1 and 0.04 eV at 0.", "At a charge of 0 the defect can capture a hole from the valence-band top, which frees 3.10 eV. The atoms then move, by 1.2 amu^½ Å in mass-weighted distance, and give 0.87 eV to phonons, so the emission peaks at 2.23 eV. Of that relaxation, 0.39 eV is the correction for the cell's size, mostly for the ions' polarisation beyond it. The motion and its forces are only those within the cell. By the forces that set off that motion, the phonons' mean energy is 76 meV, and so the Huang–Rhys factor is 11. That makes the band 0.61 eV wide at half its height in the cold, and 0.64 eV at 300 K. The two states' parabolas cross 1.4 eV up, which is the classical barrier to capture without light. Any error in DD-RSH-CAM's gap passes into these energies. Stiff modes rule the phonons' mean energy, so the Huang–Rhys factor is a lower bound. This isn't the light of a transition within Ir's own d or f shells, which wasn't calculated. This hybrid's light, as it's calculated here, wasn't checked against measurement.", "Where Ir has a partly filled d or f shell, its levels are less sure, since its starting structures and spins come from semilocal functionals, and a hybrid too can misplace such a shell. That near the valence-band top, and at so high a charge, (+4/+3) may not lie in the gap at all, given the error of the correction for the cell's size.", "In the study in r²SCAN, the last hole at a charge of +4 is bound hardly more deeply, if at all, than one that traps itself in the perfect crystal, which gains 0.56 eV with its self-interaction avoided. So it may belong or pass to the host, and that charge may not be stable. In our tests on oxides of Zn, Cd or main-group metals, DD-RSH-CAM's gap was usually wider than the measured one, in nine of them by 0.7 eV on average. So this gap may be too wide, and levels may lie nearer one edge or both than is given.", "The search can miss holes that are trapped on separate anions, and the hybrid was given a further start for them only where its notes say so, on one choice of atoms. So a state with several holes may lie lower than any here, by some tenths of an eV or more, which would move or add levels on the valence band's side."]}, "run_times": ["HSE06 single point, with a search for lower states, in our DFT code, 2 runs (80 atoms): 212 to 1,140 s each on 8 vCPUs (AMD EPYC, Intel Xeon).", "HSE06 relaxation, with a search for lower states, in our DFT code, 6 runs (80 atoms): 111 to 2,868 s each on 8 vCPUs (AMD EPYC, Intel Xeon).", "HSE06 band edges of the host in our DFT code (10 atoms): 11 s on 16 vCPUs (AMD EPYC).", "HSE06 relaxation of the host's own cell in our DFT code (10 atoms): 19 s on 8 vCPUs (AMD EPYC).", "DD-RSH-CAM single point, with a search for lower states, in our DFT code, 2 runs (80 atoms): 341 to 2,162 s each on 8 vCPUs (AMD EPYC, Intel Xeon).", "DD-RSH-CAM relaxation, with a search for lower states, in our DFT code, 6 runs (80 atoms): 235 to 4,625 s each on 8 vCPUs (AMD EPYC, Intel Xeon).", "DD-RSH-CAM band edges of the host in our DFT code (10 atoms): 16 s on 16 vCPUs (AMD EPYC).", "DD-RSH-CAM relaxation of the host's own cell in our DFT code (10 atoms): 51 s on 8 vCPUs (AMD EPYC).", "DD-RSH-CAM band edges of the host in our DFT code (10 atoms): 34 s on 8 vCPUs (AMD EPYC).", "HSE06 single point of a reference in our DFT code, 2 runs (1 to 4 atoms): 20 to 37 s each on 8 vCPUs (AMD EPYC).", "r²SCAN single point, with a search for lower states, in our DFT code, 5 runs (80 atoms): 43 to 172 s each on 8 vCPUs (AMD EPYC, Intel Xeon).", "r²SCAN single point of a reference in our DFT code, 2 runs (1 to 4 atoms): 5 s each on 8 vCPUs (AMD EPYC).", "G₀W₀ of the host in our DFT code (10 atoms): 12 s on 16 vCPUs (Intel Xeon).", "G₀W₀ of a doped supercell in our DFT code (80 atoms): 120 s on 16 vCPUs (Intel Xeon)."]}